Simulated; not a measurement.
{"title": "Ligand exchange on a hydrogen-ended face, on 4H-SiC(0001), with one H on each top Si atom: WF₆ binds at Si–H and loses F as HF", "sort": "ligand exchange on a hydrogen-ended face", "process": "Steps of this sort occur in a precursor's half-cycle of atomic layer deposition. These molecules and this surface are one of many combinations that were calculated for comparison, and need not be a working process.", "equation": "Si–H* + WF₆ → Si–WF₅* + HF", "notation": "A star marks what is bound to the surface.", "surface": "4H-SiC(0001), with one H on each top Si atom", "molecules": ["WF₆, tungsten hexafluoride", "HF, hydrogen fluoride"], "series": [{"series": "on several surfaces: WF₆ binds at X–H and loses F as HF", "what_changes": "the surface", "here": "4H-SiC(0001), with one H on each top Si atom"}], "method": {"slab": "The slab was cut from the bulk crystal, with 4 bilayers and an H-capped back. The lowest bilayer and its H are held. The cell has r²SCAN+rVV10's own lattice constants. It ends on a hexagonally stacked bilayer, which is one of this polytype's two sorts of terrace. For this record DFT relaxed all but the 36 held atoms of the slab's 120 (Si₄₈C₄₈H₂₄), in a periodic cell of 10.65 by 10.65 Å at 120° (0.98 nm²) that is 27.5 Å high. Any DFT that went into making the slab beforehand, as for its lattice constants, was done in our DFT code, another plane-wave PAW code.", "dft": "Plane-wave PAW DFT in VASP 6.6.1, with a cutoff of 500 eV, the Γ point alone, Gaussian smearing of 0.01 eV and a dipole correction. Each gas is one molecule in a box, at the same cutoff. The PAW datasets are VASP's C_GW_new, F_GW_new, H_GW, Si and W_sv_GW, whose projectors are applied in real space on slabs. Structures were converged on r²SCAN+rVV10's own forces, to 0.03 eV/Å unless a doubt says otherwise, by our optimiser, in which a learned potential only chooses the next point. Each energy is then a single point from a fresh start, with its total moment held at a whole number. Where a closed shell on a slab had orbitals that polarise easily, or a narrow gap, a start with opposed moments was tried too, and a triplet if that won, if the gap was narrow or, in r²SCAN+rVV10, if one atom had filled and empty levels close together. A molecule with a small gap was tried at other total moments. Other methods began from r²SCAN+rVV10's moments, and on a slab kept an open shell's total. The lowest state is given, and that search can miss a lower one. The values in HSE06-D3(BJ), rev-vdW-DF2 and RPBE are such single points on r²SCAN+rVV10's structures, and not those methods' own minima or saddles. RPBE has no dispersion term, so can put a state that dispersion binds, as it does a large adsorbed molecule, far too high. Short launches in RPBE start each run, seed its spins, and print the charges of r²SCAN+rVV10's orbitals, which they then hold still. Their energies and forces, of which VASP can warn, aren't used.", "search": "Paths were searched with the potential PET-MAD (PET-MAD-S 1.6, learned from r²SCAN without spin), with D3(BJ) added. From 2 choices of reacting atoms it relaxed 217 poses with the bonds half made, tried to climb from 29 of them to saddles, and drove the bonds from 20 other starts, and found 30 paths, repeats included. A second learned potential made 141 further searches for saddles and relaxed 200 poses of the adsorbed gas. 6 of the lowest paths were then tried in DFT. The record gives one that runs downhill from the gas if there is one, and otherwise the lowest, preferring those without side reactions. Each saddle has a negative curvature in DFT, and was followed down on both sides. A lower path, or another reaction altogether, may exist. Any barrier between the gas and the path's start wasn't searched for in DFT.", "clusters": "A value “on a cluster” is the slab's in HSE06-D3(BJ), plus the named method's less HSE06-D3(BJ)'s on C3H10F6SiW, which is cut from each structure around the reacting atoms, with H on its 9 cut bonds. A gas is its own cluster. Those runs are PySCF's, all-electron and scalar-relativistic (X2C), with density fitting and no counterpoise correction. The functionals are in x2c-TZVPPall with added diffuse functions, and the VV10 and rVV10 terms are evaluated on densities that were converged without them. Whatever the cluster leaves out, such as most of a molecule's binding by dispersion, stays the hybrid's. As a test of the cut, the change from r²SCAN+rVV10 to HSE06-D3(BJ) in the barrier differs by 0.02 eV between cluster and slab, or 1% of that value. In six other cases, ωB97M-V's values on a cluster lay a mean 0.07 eV (6%) from its values on the whole slab in our DFT code, mostly binding more, and 0.19 eV (25%) for one adsorption.", "zero_point_terms": "They are harmonic, from the vibrations of 12 atoms at and around the reacting bonds, with all the others held. Each is for r²SCAN+rVV10's own states, and needn't suit a method whose value is between others. DFT's are from central differences of 0.03 Å, which soften the turning of an X–H, so that a free H₂'s or HF's reads up to about 200i cm⁻¹. "}, "known_errors": ["This sort of step hasn't been checked against measurements. Where 17 of our saddles' energies from the gas were set against experiments, mostly for small molecules on silicon and metals, r²SCAN+rVV10 was off by 0.38 eV on average (70% of their mean size), and too low in 16. On the same structures the error was 0.30 eV (55%) in rev-vdW-DF2, 0.28 eV (51%) in RPBE. These checks, and any counts of repeated searches, are from calculations in our DFT code, another code. On our DFT code's structures for 81 cases, VASP's barriers and energies differed from that code's by a mean 0.016 eV in r²SCAN+rVV10 (1.4% of their mean size), by 0.009 eV or less in HSE06-D3(BJ) and RPBE (under 1%), and by 0.031 eV in rev-vdW-DF2 (3%). In the 38 quickest of 64 cases that were repeated whole, r²SCAN+rVV10's values differed by a median 0.013 eV (1%). But three of those searches ended with another path or site, and had values up to fourfold, or 1.5 eV, apart.", "In 97 random steps of this kind, searched with one potential, a second search with twice the tries found a path more than 0.1 eV lower, or one with no barrier, in 16, where barriers averaged 0.9 eV. Three slower ones hadn't ended, and neither search can find a mechanism that wasn't among its routes.", "In our DFT code, a finer k-mesh moved barriers and reaction energies by under 0.01 eV on average (under 1%), and by 0.17 eV at most.", "Energies are electronic ones, extrapolated to no smearing, with no zero-point, thermal or entropy terms and no spin–orbit coupling. They hold for this slab and coverage, and the slab's size wasn't varied for this case."], "doubts": ["Some of these results are doubtful; see the notes after them."], "reacting_bonds": {"site_and_mechanism": "at a SiH bonded to three C, with that group's own hydrogen", "bonds_to_form": ["H119–F123", "W121–Si95"], "bonds_to_break": ["Si95–H119"], "bonds_free_to_break_or_stay": ["W121–F123"]}, "outcome": "One saddle was found on the path.", "values": [{"quantity": "barrier", "definition": "The energy of the saddle less that of the adsorbed complex. The path itself starts 0.04 eV above the latter, and no barrier between those two was calculated.", "eV": {"r²SCAN+rVV10": 3.03, "HSE06-D3(BJ)": 2.97, "rev-vdW-DF2": 2.99, "RPBE": 3.55, "ωB97M-V on a cluster": 3.26}, "agreement": "The slab's 3 methods with dispersion span 0.06 eV, or 2% of r²SCAN+rVV10's value.", "zero_point_term_to_add_eV": {"r²SCAN+rVV10": -0.03}}, {"quantity": "saddle's energy from the gas", "definition": "The energy of the saddle less that of the reactants apart. It's negative where the saddle lies below the gas's level.", "eV": {"r²SCAN+rVV10": 2.81, "HSE06-D3(BJ)": 2.65, "rev-vdW-DF2": 2.79, "RPBE": 3.66, "ωB97M-V on a cluster": 2.96}, "agreement": "The slab's 3 methods with dispersion agree on the sign, and span 0.16 eV, or 6% of r²SCAN+rVV10's value. RPBE, without dispersion, has the same sign as r²SCAN+rVV10.", "zero_point_term_to_add_eV": {"r²SCAN+rVV10": -0.02}}, {"quantity": "reverse barrier", "definition": "The energy of the saddle less that of the path's end.", "eV": {"r²SCAN+rVV10": 0.5, "HSE06-D3(BJ)": 0.51, "rev-vdW-DF2": 0.42, "RPBE": 0.25, "ωB97M-V on a cluster": 0.74}, "agreement": "The slab's 3 methods with dispersion span 0.09 eV, or 18% of r²SCAN+rVV10's value.", "zero_point_term_to_add_eV": {"r²SCAN+rVV10": -0.05}}, {"quantity": "largest rise", "definition": "Each method's own largest rise from one state to a later one, between the reactants and the products, among the states that it calculated. In r²SCAN+rVV10 it's from the adsorbed complex to the saddle.", "eV": {"r²SCAN+rVV10": 3.03, "HSE06-D3(BJ)": 2.97, "rev-vdW-DF2": 2.99, "RPBE": 3.66, "ωB97M-V on a cluster": 3.26}, "agreement": "The slab's 3 methods with dispersion span 0.06 eV, or 2% of r²SCAN+rVV10's value.", "zero_point_term_to_add_eV": {"r²SCAN+rVV10": -0.03}}, {"quantity": "adsorption energy", "definition": "The energy of the adsorbed complex less that of the reactants apart. It's negative where the gas binds, before it reacts. Places near the reacting sites were searched, and DFT also began from the lowest pose of a separate search over the whole face.", "eV": {"r²SCAN+rVV10": -0.22, "HSE06-D3(BJ)": -0.32, "rev-vdW-DF2": -0.19, "RPBE": 0.11, "ωB97M-V on a cluster": -0.3}, "agreement": "The slab's 3 methods with dispersion agree on the sign, and span 0.13 eV, or 59% of r²SCAN+rVV10's value. RPBE, without dispersion, has the opposite sign to r²SCAN+rVV10.", "zero_point_term_to_add_eV": {"r²SCAN+rVV10": 0.01}}, {"quantity": "reaction energy", "definition": "The energy of the products apart less that of the reactants apart. It's negative where the step releases energy. The surface after was relaxed from this path's end, and may not be in its lowest form.", "eV": {"r²SCAN+rVV10": 2.28, "HSE06-D3(BJ)": 1.81, "rev-vdW-DF2": 2.22, "RPBE": 2.88, "ωB97M-V on a cluster": 1.96}, "agreement": "The slab's 3 methods with dispersion agree on the sign, and span 0.47 eV, or 21% of r²SCAN+rVV10's value. RPBE, without dispersion, has the same sign as r²SCAN+rVV10.", "zero_point_term_to_add_eV": {"r²SCAN+rVV10": -0.03}}, {"quantity": "reaction energy before anything leaves", "definition": "The energy of the path's end less that of the reactants apart.", "eV": {"r²SCAN+rVV10": 2.31, "HSE06-D3(BJ)": 2.14, "rev-vdW-DF2": 2.37, "RPBE": 3.41, "ωB97M-V on a cluster": 2.22}, "agreement": "The slab's 3 methods with dispersion agree on the sign, and span 0.23 eV, or 10% of r²SCAN+rVV10's value. RPBE, without dispersion, has the same sign as r²SCAN+rVV10.", "zero_point_term_to_add_eV": {"r²SCAN+rVV10": 0.03}}, {"quantity": "desorption energy of what leaves", "definition": "The energy of the products apart less that of the path's end. It includes the surface's relaxation afterwards, and no barrier to it was searched for.", "eV": {"r²SCAN+rVV10": -0.03, "HSE06-D3(BJ)": -0.32, "rev-vdW-DF2": -0.15, "RPBE": -0.53, "ωB97M-V on a cluster": -0.26}, "agreement": "The slab's 3 methods with dispersion agree on the sign, and span 0.29 eV.", "zero_point_term_to_add_eV": {"r²SCAN+rVV10": -0.07}}], "rate_constants": {"about": "log₁₀ of rates in s⁻¹ over one saddle at one site, by harmonic transition-state theory. Each takes its method's energies, and r²SCAN+rVV10's quantum vibrations of the atoms that the zero-point terms cover, with those under 50 cm⁻¹ raised to that. The spread is that of the methods with dispersion. It isn't the whole error, since tunnelling, other paths, anharmonic motion and the other atoms' entropy are left out. None is given where a barrier is too low for the theory, or from a molecule that the method binds by under 3kT. They haven't been checked against measurements, and aren't rates of growth or etching.", "tables": [{"of": "From the gas over the saddle. It's for a free site and an ideal gas at 1 Torr, and holds while adsorbed molecules mostly desorb again. None is given where they would mostly fill the site.", "rates": [{"celsius": 100, "log10_per_second": {"r²SCAN+rVV10": -36.8, "HSE06-D3(BJ)": -34.7, "rev-vdW-DF2": -36.6, "RPBE": -48.3, "ωB97M-V on a cluster": -38.9}, "spread_in_decades": 4.2}, {"celsius": 200, "log10_per_second": {"r²SCAN+rVV10": -28.7, "HSE06-D3(BJ)": -26.9, "rev-vdW-DF2": -28.5, "RPBE": -37.7, "ωB97M-V on a cluster": -30.3}, "spread_in_decades": 3.4}, {"celsius": 300, "log10_per_second": {"r²SCAN+rVV10": -23.3, "HSE06-D3(BJ)": -21.9, "rev-vdW-DF2": -23.2, "RPBE": -30.7, "ωB97M-V on a cluster": -24.7}, "spread_in_decades": 2.8}, {"celsius": 400, "log10_per_second": {"r²SCAN+rVV10": -19.5, "HSE06-D3(BJ)": -18.3, "rev-vdW-DF2": -19.4, "RPBE": -25.8, "ωB97M-V on a cluster": -20.7}, "spread_in_decades": 2.4}]}, {"of": "From the adsorbed complex over the saddle. The molecule can desorb instead, so this doesn't rank gases by how readily they react.", "rates": [{"celsius": 100, "log10_per_second": {"r²SCAN+rVV10": -28.4, "HSE06-D3(BJ)": -27.6, "rev-vdW-DF2": -27.9, "RPBE": null, "ωB97M-V on a cluster": -31.6}, "spread_in_decades": 4.0}, {"celsius": 200, "log10_per_second": {"r²SCAN+rVV10": -19.8, "HSE06-D3(BJ)": -19.2, "rev-vdW-DF2": -19.4, "RPBE": null, "ωB97M-V on a cluster": -22.3}, "spread_in_decades": 3.1}, {"celsius": 300, "log10_per_second": {"r²SCAN+rVV10": -14.2, "HSE06-D3(BJ)": -13.7, "rev-vdW-DF2": -13.9, "RPBE": null, "ωB97M-V on a cluster": -16.3}, "spread_in_decades": 2.6}, {"celsius": 400, "log10_per_second": {"r²SCAN+rVV10": -10.3, "HSE06-D3(BJ)": -9.8, "rev-vdW-DF2": -10.0, "RPBE": null, "ωB97M-V on a cluster": -12.0}, "spread_in_decades": 2.2}]}]}, "notes": ["A separate search over sites and conformers found no product of this equation alone that lies more than 0.05 eV below this path's.", "HSE06-D3(BJ)'s exact exchange is on VASP's coarser grid (PRECFOCK = Fast). "], "states": {"about": "All of these are r²SCAN+rVV10's, unless a key names another method. An atom's number is its place in the cell, and a bonded neighbour is any atom within about 1.3 times the sum of the covalent radii, which at a saddle can be a mere contact. Energies count from the surface before the step, with any arriving gas far away. An imaginary wavenumber is from DFT's curvature along a direction that the optimiser's model gave, so its size is roughly a lower limit. Stiff vibrations are the harmonic ones above 1300 cm⁻¹, of the atoms around the reacting bonds alone. A slab's gap and edges are those of the whole thin slab at its k-points, surface states and underside included, so they aren't the material's own. Where a molecule has no bound empty level, its LUMO is a state of its box. The dipole is the whole cell's, and is positive where its positive end is on top. Bader's charges are from VASP's smooth valence density, in basins that critic2 found, and in tests lay up to 0.23 e from those of our DFT code (about 6% of Si's, and 10% of H's). ", "in_order": [{"state": "the surface before the step", "is": "a minimum", "lengths_Å": {"Si95–H119": 1.49}, "stiff_vibrations_per_cm": [2177], "bonded_neighbours_Å": {"Si95": "H119 1.49, C80 1.88, C83 1.88, C79 1.88", "H119": "Si95 1.49"}, "bader_charges_e": {"Si95": 2.73, "H119": -0.65}, "gap_eV": {"r²SCAN+rVV10": 2.84, "HSE06-D3(BJ)": 3.44}, "band_edges_from_the_vacuum_eV": {"r²SCAN+rVV10": {"highest_filled": -6.13, "lowest_empty": -3.29}, "HSE06-D3(BJ)": {"highest_filled": -6.51, "lowest_empty": -3.07}}, "dipole_e_Å": -1.04}, {"state": "the arriving gas", "is": "a molecule of WF₆", "lengths_Å": {"W121–F123": 1.84}, "bonded_neighbours_Å": {"W121": "F122 1.84, F123 1.84, F126 1.84, F125 1.84, F124 1.84, F127 1.84", "F123": "W121 1.84"}, "bader_charges_e": {"W121": 3.44, "F123": -0.57}, "homo_lumo_gap_eV": {"r²SCAN+rVV10": 5.91, "HSE06-D3(BJ)": 7.31}}, {"state": "the adsorbed complex", "is": "a minimum off the path, the lowest that was found with the gas whole, which may lie at another site", "energy_eV": -0.22, "lengths_Å": {"W121–F123": 1.84, "F122–H109": 2.65, "F124–H109": 2.68}, "stiff_vibrations_per_cm": [2188], "bonded_neighbours_Å": {"H109": "Si85 1.49", "W121": "F127 1.84, F123 1.84, F125 1.84, F126 1.84, F122 1.84, F124 1.84", "F122": "W121 1.84", "F123": "W121 1.84", "F124": "W121 1.84"}, "bader_charges_e": {"H109": -0.64, "W121": 3.43, "F122": -0.58, "F123": -0.57, "F124": -0.58, "sum over the atoms from the gas": -0.03}, "gap_eV": {"r²SCAN+rVV10": 0.85, "HSE06-D3(BJ)": 1.46}, "dipole_e_Å": -1.04}, {"state": "the path's start", "is": "a minimum", "energy_eV": -0.18, "lengths_Å": {"H119–F123": 2.62, "W121–Si95": 4.99, "Si95–H119": 1.49, "W121–F123": 1.84}}, {"state": "the saddle", "is": "a saddle", "energy_eV": 2.81, "lengths_Å": {"H119–F123": 1.01, "W121–Si95": 3.35, "Si95–H119": 2.22, "W121–F123": 2.18}, "angles_deg": {"Si95–H119–F123": 170, "W121–F123–H119": 81, "H119–Si95–W121": 42, "F123–W121–Si95": 67}, "stiff_vibrations_per_cm": [2497], "bonded_neighbours_Å": {"Si95": "C79 1.89, C83 1.90, C80 1.91", "H119": "F123 1.01", "W121": "F125 1.84, F126 1.84, F122 1.85, F124 1.85, F127 1.86, F123 2.18", "F123": "H119 1.01, W121 2.18"}, "bader_charges_e": {"Si95": 1.96, "H119": 0.6, "W121": 3.02, "F123": -0.74}, "gap_eV": {"r²SCAN+rVV10": 1.66, "HSE06-D3(BJ)": 2.39}, "dipole_e_Å": -1.33}, {"state": "the path's end", "is": "a minimum", "energy_eV": 2.31, "lengths_Å": {"H119–F123": 0.98, "W121–Si95": 2.9, "Si95–H119": 3.24, "W121–F123": 2.28}, "stiff_vibrations_per_cm": [2919], "bonded_neighbours_Å": {"Si95": "C80 1.91, C79 1.91, C83 1.92, W121 2.90", "H119": "F123 0.98", "W121": "F125 1.85, F122 1.85, F126 1.85, F124 1.86, F127 1.86, F123 2.28, Si95 2.90", "F123": "H119 0.98, W121 2.28"}, "bader_charges_e": {"Si95": 1.98, "H119": 0.7, "W121": 2.91, "F123": -0.75}, "gap_eV": {"r²SCAN+rVV10": 1.81, "HSE06-D3(BJ)": 2.6}, "dipole_e_Å": -1.41}, {"state": "the surface after the step", "is": "a minimum", "lengths_Å": {"W121–Si95": 2.8}, "bonded_neighbours_Å": {"Si95": "C83 1.89, C79 1.89, C80 1.89, W121 2.80", "W121": "F127 1.84, F126 1.84, F122 1.85, F124 1.85, F125 1.87, Si95 2.80"}, "bader_charges_e": {"Si95": 2.16, "W121": 2.74}, "gap_eV": {"r²SCAN+rVV10": 1.4, "HSE06-D3(BJ)": 2.23}, "band_edges_from_the_vacuum_eV": {"r²SCAN+rVV10": {"highest_filled": -6.4, "lowest_empty": -5.0}, "HSE06-D3(BJ)": {"highest_filled": -6.85, "lowest_empty": -4.62}}, "dipole_e_Å": -1.19}, {"state": "the leaving gas", "is": "a molecule of HF", "lengths_Å": {"H119–F123": 0.92}, "stiff_vibrations_per_cm": [4046], "bonded_neighbours_Å": {"H119": "F123 0.92", "F123": "H119 0.92"}, "bader_charges_e": {"H119": 0.74, "F123": -0.74}, "homo_lumo_gap_eV": {"r²SCAN+rVV10": 9.72, "HSE06-D3(BJ)": 10.73}}]}, "structures": {"about": "Positions in Å of the reacting groups and the atoms that hold them, with the vacuum along +z. The slab is periodic in its plane, so two bonded atoms may be printed a cell apart. The minima and saddles are r²SCAN+rVV10's.", "the path's start": "C79 4.44 4.61 14.65; C80 4.44 7.69 14.65; C83 7.10 6.15 14.65; Si95 5.33 6.15 15.26; H119 5.32 6.15 16.75; W121 5.31 6.27 20.25; F122 5.69 5.05 21.57; F123 4.91 7.51 18.94; F124 4.90 7.51 21.55; F125 3.56 5.70 20.21; F126 7.06 6.85 20.24; F127 5.74 5.02 18.97", "the saddle": "C79 4.44 4.61 14.72; C80 4.44 7.70 14.71; C83 7.10 6.15 14.72; Si95 5.32 6.15 15.38; H119 4.89 7.35 17.19; W121 5.37 5.76 18.70; F122 5.11 4.32 19.83; F123 4.77 7.76 18.11; F124 5.16 6.75 20.25; F125 3.57 5.62 18.39; F126 7.00 6.62 18.60; F127 6.32 4.41 17.85", "the path's end": "C79 4.43 4.61 14.73; C80 4.44 7.70 14.72; C83 7.09 6.15 14.73; Si95 5.31 6.16 15.44; H119 5.03 8.65 17.48; W121 5.16 5.87 18.31; F122 4.55 4.28 19.04; F123 4.63 8.09 18.16; F124 4.84 6.60 19.99; F125 3.36 6.05 17.93; F126 6.75 6.81 18.46; F127 6.36 4.62 17.65"}, "notes_on_the_results": {"doubts": ["Another proposed path, which might be lower, came to nothing in DFT. It reacted in another way first."]}, "run_times": ["search for the step's paths with the learned potential PET-MAD and D3(BJ) (127 atoms): 4,758 s on 16 vCPUs (Intel Xeon).", "first guesses at the step's saddles with the learned potential PET-MAD and D3(BJ) (127 atoms): 468 s on 16 vCPUs (AMD EPYC).", "searches for saddles and their ends with a learned potential, and not DFT, 3 runs (127 atoms): 25 to 733 s each on one shared H100.", "relaxations with a learned potential, and not DFT, 2 runs (125 to 127 atoms): 19 to 29 s each on one shared H100.", "checks of the proposed structures with the learned potential PET-MAD and D3(BJ), 2 runs (127 atoms): 52 to 205 s each on 8 vCPUs (Intel Xeon).", "search for the lowest product with the learned potential PET-MAD and D3(BJ) (127 atoms): 306 s on 16 vCPUs (AMD EPYC).", "single points of a molecule or a capped cluster in HSE06-D3(BJ), ωB97M-V, r²SCAN+rVV10, in a triple-zeta basis, in PySCF, 3 runs (2 to 14 atoms): 7 to 69 s each on 8 vCPUs (AMD EPYC, Intel Xeon).", "single points of a molecule or a capped cluster in HSE06-D3(BJ), ωB97M-V, r²SCAN+rVV10, in a triple-zeta basis, in PySCF, 4 runs (19 to 21 atoms): 203 to 285 s each on 16 vCPUs (AMD EPYC, Intel Xeon)."]}